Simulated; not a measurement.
{"formula": "Rb2UF6", "space_group": "Cmcm", "property": "phonon spectrum", "method": {"name": "harmonic phonons by finite displacements in r²SCAN+U", "program": "Our DFT code for the forces and phonopy 4.13 for the interpolation, with our own scripts for the force constants and sums", "known_error": "In our tests of r²SCAN, 11 of 136 crystals with a measured structure had an imaginary mode, and in 7 crystals whose lowest mode was at 20i to 73i cm⁻¹, VASP's lay within 9 cm⁻¹ of it."}, "notes": ["The force constants are from frozen waves at 6 distinct wavevectors, on a superlattice that is at least 13 Å across.", "Its magnetic state has less symmetry than its space group, as has any distortion that comes with it, which can split modes, and where it makes two kinds of one named point, the softer is listed.", "The LO–TO splitting is from Born charges and ε∞ found by perturbation theory in our DFT code with PBEsol+U, on the crystal as relaxed in PBEsol+U, with a U of 4 eV on uranium, so the longitudinal modes and the highest frequency are less sure than the rest.", "The zone's boundary is listed only where a wave doubles the cell.", "The dispersion's lines are in the reciprocal axes of the conventional cell, and run from Γ up to the wave that doubles the primitive cell. A point with * is interpolated, which is least sure for the lowest branches, and can make a real mode imaginary. At ζ = 0 the longitudinal modes have their shift for that direction.", "A negative frequency is an imaginary one.", "Wavevectors q are in the reciprocal axes of the conventional cell. After ≡ comes the shortest equivalent one.", "The vibrations are calculated without spin–orbit coupling, which can shift them with such heavy atoms.", "The remaining notes are on the crystal's structure and ground state.", "A real form can lie above another if it is made at high pressure or temperature. DFT can also misrank two forms, as r²SCAN puts rutile above anatase, and hcp Co above bcc.", "The ground state's moments on uranium are the spins alone, without the orbital moments that spin–orbit coupling brings. The real moments on uranium, and their order, may be quite different, or they may vanish.", "In our tests on UO₂, CeO₂ and CeF₃, the gap in r²SCAN+U was about 1 to 3 eV too narrow (against the measured gaps in Chen and Kaltsoyannis, J. Phys. Chem. C 126, 11426, 2022; Lukens et al., Chemical Science, 2023; and Itoh et al., Journal of Luminescence, 2009).", "With spin–orbit coupling a gap in r²SCAN+U is usually too narrow, so it needn't be nearer the real one than the gap without.", "r²SCAN+U can choose the wrong magnetic order, or give one to a crystal that really has none."], "caution": "Some of these results are doubtful; see the notes after them.", "values": {"has_imaginary_modes": true, "most_imaginary_frequency_cm-1": -24, "most_imaginary_at": "Γ", "highest_frequency_cm-1": 502, "optical_frequencies_at_gamma_cm-1": [-24, 35, 40, 56, 58, 58, 70, 72, 80, 83, 87, 89, 90, 91, 97, 108, 112, 124, 125, 125, 138, 142, 146, 165, 166, 170, 171, 188, 198, 224, 224, 227, 235, 252, 265, 272, 291, 299, 305, 306, 316, 318, 338, 345, 355, 360, 362, 375, 391, 485, 501], "frequencies_at_zone_boundary_cm-1": {"q = (0, 0, 1/2)": [10, 10, 36, 36, 41, 41, 47, 47, 76, 76, 79, 79, 80, 80, 94, 94, 100, 100, 106, 106, 112, 112, 135, 135, 153, 153, 167, 167, 171, 171, 214, 214, 217, 217, 230, 230, 256, 256, 282, 282, 306, 306, 310, 310, 338, 338, 361, 361, 368, 368, 403, 403, 496, 496], "q = (1, 0, 0) ≡ (0, 1, 0)": [22, 26, 33, 33, 36, 50, 55, 62, 64, 69, 72, 79, 79, 79, 83, 83, 90, 92, 104, 114, 120, 127, 127, 143, 145, 149, 157, 174, 178, 180, 187, 201, 203, 227, 227, 232, 269, 271, 285, 288, 297, 298, 302, 316, 319, 346, 350, 367, 369, 372, 392, 423, 488, 502], "q = (1, 0, 1/2) ≡ (0, 1, 1/2)": [29, 29, 42, 42, 49, 49, 64, 64, 68, 68, 74, 74, 76, 76, 90, 90, 99, 99, 106, 106, 106, 106, 145, 145, 149, 149, 161, 161, 178, 178, 189, 189, 217, 217, 230, 230, 275, 275, 281, 281, 298, 298, 307, 307, 330, 330, 363, 363, 369, 369, 408, 408, 497, 497], "q = (1/2, 1/2, 0)": [33, 38, 45, 51, 55, 59, 64, 66, 68, 68, 70, 75, 76, 85, 91, 92, 94, 98, 105, 113, 117, 117, 121, 140, 148, 149, 160, 165, 166, 167, 188, 204, 206, 234, 239, 251, 257, 262, 276, 282, 300, 316, 316, 320, 327, 332, 344, 350, 363, 369, 408, 460, 476, 495], "q = (1/2, 1/2, 1/2)": [44, 44, 46, 46, 61, 61, 66, 66, 75, 75, 79, 79, 83, 83, 90, 90, 96, 96, 102, 102, 107, 107, 134, 134, 153, 153, 165, 165, 167, 167, 184, 184, 225, 225, 246, 246, 258, 258, 278, 278, 307, 307, 316, 316, 334, 334, 350, 350, 368, 368, 429, 429, 489, 489]}, "dispersion_cm-1": {"(ζ, 0, 0)": {"ζ = 0": [-22, 0, 0, 0, 35, 40, 58, 58, 70, 72, 74, 80, 83, 87, 89, 90, 91, 97, 108, 112, 125, 125, 132, 138, 142, 146, 165, 166, 170, 171, 189, 200, 224, 227, 235, 240, 252, 265, 272, 291, 299, 305, 306, 317, 318, 338, 345, 355, 360, 375, 391, 462, 485, 501], "ζ = 1/2*": [32, 36, 45, 53, 53, 56, 62, 66, 68, 71, 76, 77, 80, 81, 86, 90, 94, 97, 109, 113, 115, 117, 122, 140, 148, 149, 157, 164, 167, 167, 190, 200, 206, 239, 240, 250, 257, 259, 275, 281, 299, 316, 317, 317, 325, 340, 342, 351, 365, 368, 408, 459, 477, 496], "ζ = 1": [22, 26, 33, 33, 36, 50, 55, 62, 64, 69, 72, 79, 79, 79, 83, 83, 90, 92, 104, 114, 120, 127, 127, 143, 145, 149, 157, 174, 178, 180, 187, 201, 203, 227, 227, 232, 269, 271, 285, 288, 297, 298, 302, 316, 319, 346, 350, 367, 369, 372, 392, 423, 488, 502]}, "(0, ζ, 0)": {"ζ = 0": [-24, 0, 0, 0, 35, 40, 56, 58, 58, 70, 72, 80, 83, 89, 90, 91, 95, 97, 108, 121, 124, 125, 125, 138, 142, 146, 165, 166, 171, 185, 188, 198, 223, 224, 227, 235, 252, 272, 282, 299, 305, 305, 306, 317, 320, 345, 355, 360, 362, 375, 376, 427, 485, 501], "ζ = 1/2*": [-15, 21, 23, 36, 37, 40, 56, 56, 61, 69, 72, 74, 82, 87, 87, 90, 92, 92, 107, 119, 121, 126, 127, 140, 144, 148, 161, 170, 175, 184, 186, 199, 213, 225, 225, 234, 263, 271, 283, 295, 299, 300, 303, 316, 319, 347, 352, 363, 368, 369, 387, 425, 487, 501], "ζ = 1": [22, 26, 33, 33, 36, 50, 55, 62, 64, 69, 72, 79, 79, 79, 83, 83, 90, 92, 104, 114, 120, 127, 127, 143, 145, 149, 157, 174, 178, 180, 187, 201, 203, 227, 227, 232, 269, 271, 285, 288, 297, 298, 302, 316, 319, 346, 350, 367, 369, 372, 392, 423, 488, 502]}, "(0, 0, ζ)": {"ζ = 0": [-24, 0, 0, 0, 35, 40, 56, 58, 59, 70, 72, 83, 83, 87, 89, 90, 91, 97, 108, 112, 124, 125, 136, 138, 142, 146, 165, 170, 171, 188, 198, 207, 223, 224, 227, 235, 252, 265, 272, 291, 300, 305, 306, 318, 338, 344, 355, 360, 362, 375, 391, 419, 485, 501], "ζ = 1/4*": [-20, 18, 23, 26, 37, 43, 53, 60, 61, 65, 69, 84, 88, 91, 91, 92, 94, 98, 104, 106, 117, 123, 135, 137, 148, 149, 165, 170, 172, 179, 205, 210, 221, 224, 226, 234, 253, 262, 275, 289, 303, 305, 306, 316, 337, 342, 360, 361, 362, 373, 394, 414, 489, 500], "ζ = 1/2": [10, 10, 36, 36, 41, 41, 47, 47, 76, 76, 79, 79, 80, 80, 94, 94, 100, 100, 106, 106, 112, 112, 135, 135, 153, 153, 167, 167, 171, 171, 214, 214, 217, 217, 230, 230, 256, 256, 282, 282, 306, 306, 310, 310, 338, 338, 361, 361, 368, 368, 403, 403, 496, 496]}}, "density_of_states": {"bin_width_cm-1": 40, "percent_of_modes": [4, 18, 18, 9, 9, 7, 7, 9, 7, 4, 3, 1, 3], "percent_imaginary": 0.2}, "mean_frequency_cm-1": null, "zero_point_energy_meV_per_atom": null, "vibrational_entropy_J_per_K_mol_atoms": null, "isochoric_heat_capacity_J_per_K_mol_atoms": null}, "structure": {"cell": {"a": 6.961, "b": 12.165, "c": 7.52}, "sites": [["Rb", "8f", 0, 0.1564, 0.0009], ["U", "4c", 0, 0.4476, 0.25], ["F", "8f", 0, 0.3984, 0.5437], ["F", "8g", 0.1951, 0.2978, 0.25], ["F", "8g", 0.2013, 0.0072, 0.25]], "relaxed_in": "r²SCAN+U (U = 1 eV on uranium)", "starting_structure": "a measured one from the Crystallography Open Database"}, "ground_state": {"method": "r²SCAN+U", "program": "our DFT code", "energy_above_hull_meV_per_atom": 8, "magnetic_order": "ferromagnetic", "kind_of_order_is_decided_in_this_method": false}, "notes_on_the_results": {"notes": ["There are imaginary modes at 1 of the 6 wavevectors that were calculated. The lowest calculated mode is 24i cm⁻¹ at Γ. It has 69% of its kinetic energy on F and 30% on Rb. F moves furthest. So the crystal would probably distort at 0 K, unless zero-point motion prevents it. Heat can make such a structure stable, which harmonic phonons can't show.", "The optical frequencies at Γ are without the shift of the longitudinal modes, which takes none above the highest.", "The sums over the modes don't count as values, since they need every mode to be real. With every imaginary mode, which is 0.2% of all, taken as a real one of the same size, the sums over the zone give a mean frequency of 193 cm⁻¹, a zero-point energy of 35.9 meV per atom, and at 298 K an entropy of 34.2 and a heat capacity of 22.7 J/(K·mol of atoms). The lowest gap in the spectrum runs from 465 to 476 cm⁻¹.", "The forces are those of its calculated ferromagnetic order at 0 K.", "Its d or f orbitals are ordered, and how its modes split depends on which of their states the search found.", "The remaining notes are on the crystal's structure and ground state.", "The crystal lies 8 meV per atom above another structure of this formula, one built by analogy with a form of K₂UF₆, in space group Immm.", "The magnetic order is undecided, since the lowest states are too close to rank with confidence.", "An order of the f orbitals shifts atoms by up to 0.02 Å, which is averaged out in the structure that is given."]}, "run_times": {"this_property": ["Our DFT code, r²SCAN+U single point, 135 runs (spin-polarised): from 2.1 min (18 atoms, 128 k-points) to 9.4 min (36 atoms, 64 k-points) on 16 vCPUs (AMD EPYC), summing to 14 h.", "Our DFT code, PBEsol+U single point, 4 runs (18 atoms, spin-polarised): from 13 s (3×3×3 k-mesh, light settings) to 77 s (36 k-points) on 4 vCPUs (AMD EPYC), summing to 2.3 min.", "Our DFT code, PBEsol+U search for the lowest filling of the orbitals, 2 runs (18 atoms, 12 k-points, spin-polarised, light settings): 15 s to 2.8 min each on 4 vCPUs (AMD EPYC).", "Our DFT code, PBEsol+U relaxation, 2 runs (18 atoms, spin-polarised): 63 s (135 k-points, 2 steps) and 92 s (36 k-points, 8 steps) on 16 vCPUs.", "Our DFT code, PBEsol+U single point with band energies, 2 runs (18 atoms, 135 k-points, spin-polarised): 33 s (bands at 30 k-points) and 43 s (bands at 57 k-points) on 16 vCPUs (AMD EPYC).", "Our DFT code, PBEsol+U DFPT permittivity and Born charges with their ground state (18 atoms, 36 k-points, spin-polarised): 3.9 min on 16 vCPUs (AMD EPYC).", "phonopy, phonon spectrum and thermal properties from given force constants (18 atoms): 5 s on 4 vCPUs (AMD EPYC).", "phonopy, phonon density of states from given force constants (18 atoms): 3 s on 4 vCPUs (AMD EPYC).", "phonopy, phonon dispersion from given force constants (18 atoms): 2 s on 4 vCPUs (AMD EPYC).", "Together these used 229 vCPU-hours."]}}